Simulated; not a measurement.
{"formula": "CaPd2Ag10", "space_group": "Fmmm", "property": "Bader charges", "method": {"name": "r²SCAN, with Bader's analysis of the density", "program": "our DFT code", "known_error": "In our tests on over 100 crystals, our DFT code's and VASP's mean charges of an element differed by 0.01 e in the median, and by about 0.3 e at most, in perchlorates, where our DFT code's match a calculation with all the electrons."}, "notes": ["Sites are numbered by element in the order of the structure's list, and are given only where an element's atoms differ by 0.05 e or more.", "A Bader charge is not an oxidation state: in a salt it's usually smaller, and in an alloy it also counts how the atoms share the space.", "Our own script averages the atoms' charges, and gives any maximum of the density on a bond between two like atoms of a non-metal or metalloid to those atoms.", "Electrons between the atoms, as in an electride, count as an atom's unless the density has a maximum there."], "structure": {"cell": {"a": 5.449, "b": 13.143, "c": 13.438}, "sites": [["Ca", "4a", 0, 0, 0], ["Pd", "8e", 0.25, 0.25, 0], ["Ag", "8d", 0.25, 0, 0.25], ["Ag", "16m", 0, 0.1093, 0.3921], ["Ag", "16m", 0, 0.1781, 0.172]], "relaxed_in": "r²SCAN", "starting_structure": "a calculated one from the Alexandria database"}, "values": {"mean_charges_e": {"Ca": 1.48, "Pd": -0.34, "Ag": -0.08}, "charges_of_unlike_sites_e": {"Ag1": -0.12, "Ag2": -0.12, "Ag3": -0.02}, "mean_basin_volumes_Å3": {"Ca": 14.9, "Pd": 18.1, "Ag": 19.0}}, "ground_state": {"method": "r²SCAN", "program": "our DFT code", "energy_above_hull_meV_per_atom": 56, "magnetic_order": "none"}, "run_times": {"this_property": ["Our DFT code, r²SCAN single point with Bader charges (13 atoms, 384 k-points): 24 s on 16 vCPUs (Intel Xeon)."]}}